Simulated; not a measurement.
{"formula": "Li2AgHgF8", "space_group": "P-1", "property": "magnetic ground state among collinear orders", "method": {"name": "r²SCAN", "program": "dft", "known_error": "On insulators without a U in our tests, it told rightly whether a magnet has a net moment or is an antiferromagnet in 124 of 135, missed measured ordered moments by 0.4 μB on average, and gave an order to 9 of 22 that really have none. Its competing phases and elements may have used any of our builds. Put on one zero, their energies agreed within 0.13 meV per atom in nine of ten, but about one magnetic run in fifty ended in another state."}, "notes": ["The moments are spins alone, and a site's is that within a sphere whose radius is about 0.4 of its atom's shortest bond.", "A label such as F2 counts that element's sites, in the structure's order.", "The values with spin–orbit coupling rest on a further run, with no atom moved and the spins started along c. All the others leave it out.", "The crystal's structure is within 0.1 Å of space group C2/m."], "caution": "Some of these results are doubtful; see the notes after them.", "values": {"magnetic_order": "antiferromagnetic", "kind_of_order_is_decided_in_this_method": true, "net_moment_μB_per_formula_unit": 0.0, "site_moments_μB": {"Hg": [0.31, -0.31], "F2": [0.14, -0.14], "F4": [0.15, -0.15]}, "with_spin_orbit": {"sizes_of_spin_moments_μB": {"Hg": 0.31}}, "without_it_on_the_same_k_points": {"sizes_of_spin_moments_μB": {"Hg": 0.31}}, "list_of_orders": [{"order": "the ground state's order (spins opposed in half of the Hg–Hg pairs at 4.65 Å and none at 7.08 Å)", "energy_meV_per_magnetic_atom": -32}, {"order": "spins opposed in half of the Hg–Hg pairs at 4.65 Å and all at 7.08 Å", "energy_meV_per_magnetic_atom": -32}, {"order": "spins opposed in none of the Hg–Hg pairs at 4.65 Å and all at 7.08 Å", "energy_meV_per_magnetic_atom": -0.3}, {"order": "spins opposed in all of the Hg–Hg pairs at 4.65 Å and all at 7.08 Å", "energy_meV_per_magnetic_atom": -0.2}, {"order": "parallel spins", "energy_meV_per_magnetic_atom": 0}]}, "structure": {"cell": {"a": 4.64, "b": 4.649, "c": 7.078, "alpha": 84.74, "beta": 85.05, "gamma": 88.45}, "sites": [["Li", "2i", 0.5003, 0.505, 0.253], ["Ag", "1a", 0, 0, 0], ["Hg", "1b", 0, 0, 0.5], ["F", "2i", 0.2037, 0.2049, 0.779], ["F", "2i", 0.2166, 0.2167, 0.2672], ["F", "2i", 0.2988, 0.7028, 0.0011], ["F", "2i", 0.3165, 0.6831, 0.4994]], "relaxed_in": "r²SCAN", "starting_structure": "a calculated one from the Alexandria database"}, "ground_state": {"method": "r²SCAN", "program": "dft", "energy_above_hull_meV_per_atom": 16}, "notes_on_the_results": {"notes": ["By their coarse meshes of k-points, the list's energies can be several meV off.", "Spins are opposed in half of the Hg–Hg pairs at 4.64 Å and in all at 6.48 Å. The spins form alternating (100) layers, 4.6 Å apart.", "This is the lowest state found from seven collinear starts. The list's distances and energies, per Hg, are from rougher runs with fewer k-points, on the structure relaxed from parallel spins. With the two compared states relaxed and with the full k-points, this state lies 34 meV per Hg below parallel spins. The list leaves out further states, from 0.0 up.", "At its size, the gap in r²SCAN is typically 20 to 40% too narrow, by our tests, and can be under half the real one."]}}